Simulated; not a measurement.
{"formula": "MgIn2TiO6", "space_group": "R3", "property": "dielectric response", "method": {"name": "r²SCAN perturbation theory, at 0 K", "program": "dft", "known_error": "In our tests against measurements, in r²SCAN, electronic permittivities under 5, in transition metals' compounds, were typically 10% off (4 crystals), and static ones under 20 were 4% off (85, mostly measured at room temperature)."}, "notes": ["The indices and the reflectance, at normal incidence, hold well below the gap and above the vibrations, and the polarisability is by Clausius and Mossotti's relation. A single permittivity is a mean over directions, and the single index and the reflectance follow from the mean electronic permittivity. The principal indices are listed lowest first, and the birefringence is their spread.", "Tensors have x along a and y in the plane of a and b, and a Born tensor is that of the atom at its site's listed position, with a row for each direction of the field. An element's sites are numbered in the structure's order.", "The listed frequencies are harmonic, at Γ and transverse, with each degenerate set given once. Stability away from Γ wasn't calculated.", "The static permittivity is for a cell that keeps its shape, so it leaves out any part from a piezoelectric strain.", "The remaining notes are on the crystal's structure and ground state.", "In a wide-gap oxide of Ti, V, Nb, Ta, Mo or W, the gap in r²SCAN is typically 0 to 15% below the measured edge of absorption, by our tests."], "caution": "Some of these results are doubtful; see the notes after them.", "structure": {"cell": {"a": 5.292, "c": 14.084}, "sites": [["Mg", "3a", 0, 0, 0], ["In", "3a", 0, 0, 0.2188], ["In", "3a", 0, 0, 0.7144], ["Ti", "3a", 0, 0, 0.502], ["O", "9b", 0.0045, 0.3776, 0.772], ["O", "9b", 0.0237, 0.7215, 0.6011]], "relaxed_in": "r²SCAN", "starting_structure": "a calculated one from the Alexandria database"}, "values": {"static_permittivity": 17.1, "electronic_permittivity": 4.54, "ionic_permittivity": 12.5, "refractive_index": 2.13, "principal_refractive_indices": [2.074, 2.16, 2.16], "birefringence": 0.087, "reflectance_below_the_gap": 0.131, "electronic_polarisability_Å3_per_formula_unit": 14.7, "static_permittivity_tensor": [[16.6, 0, 0], [0, 16.6, 0], [0, 0, 18.0]], "electronic_permittivity_tensor": [[4.67, 0, 0], [0, 4.67, 0], [0, 0, 4.3]], "born_charges_e": [{"site": "Mg", "mean": 2.36, "tensor": [[2.35, 0.2, 0], [-0.2, 2.35, 0], [0, 0, 2.4]]}, {"site": "In1", "mean": 3.32, "tensor": [[3.66, -0.21, 0], [0.21, 3.66, 0], [0, 0, 2.64]]}, {"site": "In2", "mean": 3.5, "tensor": [[3.28, -0.19, 0], [0.19, 3.28, 0], [0, 0, 3.94]]}, {"site": "Ti", "mean": 5.06, "tensor": [[5.32, 0.51, 0], [-0.51, 5.32, 0], [0, 0, 4.54]]}, {"site": "O1", "mean": -2.47, "tensor": [[-3.37, -0.13, 0.82], [0, -1.89, -0.24], [0.94, -0.33, -2.15]]}, {"site": "O2", "mean": -2.28, "tensor": [[-1.88, 0.25, -0.39], [0.32, -2.6, 0.19], [-0.42, 0.1, -2.35]]}], "infrared_active_frequencies_cm-1": [136, 176, 215, 237, 262, 280, 307, 329, 370, 398, 407, 452, 456, 495, 510, 593, 595, 676], "permittivity_that_each_adds": [0.02, 0.42, 1.25, 1.61, 0.7, 2.33, 0.58, 1.06, 0.32, 0.05, 2.07, 0.94, 0.3, 0.26, 0.56, 0.01, 0.03, 0.02], "other_optical_frequencies_cm-1": [], "highest_polar_longitudinal_frequency_cm-1": 707}, "ground_state": {"method": "r²SCAN", "program": "dft", "energy_above_hull_meV_per_atom": 54, "magnetic_order": "none"}, "notes_on_the_results": {"notes": ["The k-mesh may be coarse for the vibrations. It wasn't refined further, since a small error in their forces would change the static permittivity by under 4%.", "Of the 12.5 that the ions add to the mean permittivity, 2.33 comes from the vibration at 280 cm⁻¹ (kinetic energy 56% Mg and 37% O), 2.07 from that at 407 cm⁻¹ (79% O) and 1.61 from that at 237 cm⁻¹ (43% O, 29% In and 24% Ti). The lowest vibration that adds 0.1 or more is at 176 cm⁻¹ (87% In), and adds 0.42. The polar vibrations' mean frequency, weighted by what each adds and taken over inverse squares, is 289 cm⁻¹.", "The lowest optical vibration's kinetic energy is 85% In and 12% Ti, and the highest one's 98% O."]}, "run_times": {"this_property": ["r²SCAN DFPT Γ-point phonons, permittivity and Born charges with their ground state (10 atoms, 98 k-points, further k-points of its own for the field's response): 13 s on 16 vCPUs (Intel Xeon)."]}}